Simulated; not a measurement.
{"formula": "Ba3AlP3", "space_group": "P2_1/c", "property": "orbital make-up of the electronic states", "method": {"name": "r²SCAN+rVV10, with Löwdin's projections of the states", "program": "our DFT code", "known_error": "In our tests on 61 crystals, our DFT code and VASP agreed within 0.05 eV on a centre and 1 point on a share nine times in ten, but another choice of orbitals often changes a share by 10 to 60% of itself, and typically moves a centre by 0.1 eV, or by 0.3 for an early metal's d and 0.7 for a metal's p."}, "notes": ["Our DFT code projects the states on free atoms' orbitals, made orthogonal by Löwdin's method, and our own script averages over energy, so counts and shares are approximate.", "A shell's centre is the mean energy of the middle 80% of its filled states, over all its element's atoms, and its marks are the means around their 10% and 90% points. Its count includes its share of the bonds, so a formally empty shell has one too.", "Energies are from the valence-band top, and states are counted down to −17 eV. A shell may have gaps between its marks, so its centre is a mean and needn't be a level. Weight in a distant band can pull a mark far out, and the centre too.", "The shares of the highest filled and the lowest empty state are means over any states that are degenerate with them. Those within 0.3 eV can differ, since a flatter band nearby can outweigh that state.", "The rest of the states lies in shells that aren't named, such as most elements' outer s, or in no orbital, as between the atoms. Most metals' empty p shells aren't projected on, so their neighbours' counts and shares take in part of that weight.", "The empty d shell of Ba is projected on for the shares, and not for the counts.", "The d shell of Ba is wide enough to take in part of the neighbours' states, so its weight in the filled states can be too high.", "These states are calculated without spin–orbit coupling, which would split Ba 5p.", "The remaining notes are on the crystal's structure and ground state.", "The gap in r²SCAN+rVV10 is typically 20 to 30% too narrow, by our tests."], "structure": {"cell": {"a": 8.82, "b": 7.769, "c": 12.578, "beta": 99.68}, "sites": [["Ba", "4e", 0.0936, 0.1737, 0.1259], ["Ba", "4e", 0.2932, 0.7321, 0.7786], ["Ba", "4e", 0.3972, 0.2334, 0.9208], ["Al", "4e", 0.1747, 0.5795, 0.038], ["P", "4e", 0.0602, 0.0712, 0.376], ["P", "4e", 0.2493, 0.6286, 0.5094], ["P", "4e", 0.3829, 0.0654, 0.6511]], "relaxed_in": "r²SCAN+rVV10", "starting_structure": "a calculated one from the Alexandria database"}, "values": {"filled_shells": {"Ba 5p": {"electrons_per_atom": 6.0, "centre_eV": -12.88, "lower_mark_eV": -13.3, "upper_mark_eV": -12.1}, "Al 3p": {"electrons_per_atom": 2.0, "centre_eV": null, "lower_mark_eV": null, "upper_mark_eV": -1.4}, "P 3p": {"electrons_per_atom": 4.7, "centre_eV": -1.16, "lower_mark_eV": -3.3, "upper_mark_eV": -0.2}}, "shares_within_0.3_eV_of_the_valence_band_top_percent": {"P 3p": 80, "Ba 5d": 14, "the rest": 5}, "shares_within_0.3_eV_of_the_conduction_band_bottom_percent": {"Ba 5d": 83, "P 3p": 6, "Al 3p": 4, "the rest": 7}, "shares_of_the_highest_filled_state_percent": {"P 3p": 85, "Ba 5d": 10, "Al 3p": 1, "the rest": 5}, "shares_of_the_lowest_empty_state_percent": {"Ba 5d": 85, "Al 3p": 4, "P 3p": 4, "the rest": 6}}, "ground_state": {"method": "r²SCAN+rVV10", "program": "our DFT code", "energy_above_hull_meV_per_atom": 0, "magnetic_order": "none"}, "notes_on_the_results": {"notes": ["Part of Al 3p lies far down, among the s bands, which pull its lower mark down to −10.6 eV, and can pull its centre too, which comes out at −4.62 eV, so neither is given as a value.", "The highest energy at which Ba 5p holds most of the states is −12.47 eV, and the next band begins 2.25 eV above that."]}, "run_times": {"this_property": ["Our DFT code, r²SCAN+rVV10 single point with density of states, 2 runs (28 atoms, 36 k-points, 245-point k-mesh for the density of states): 82 to 84 s each on 16 vCPUs (AMD EPYC).", "Of these, the runs added for the analysis of the shells (methods run: r²SCAN+rVV10) used 22 vCPU-minutes.", "Of these, the runs added for the analysis of the band edges (methods run: r²SCAN+rVV10) used 22 vCPU-minutes.", "A calculation may also rest on runs that weren't added for it."]}}